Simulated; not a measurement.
{"formula": "C10H18Al2N2O12", "space_group": "C2", "property": "orbital make-up of the electronic states", "method": {"name": "r²SCAN+rVV10, with Löwdin's projections of the states", "program": "our DFT code", "known_error": "In our tests on 61 crystals, our DFT code and VASP agreed within 0.05 eV on a centre and 1 point on a share nine times in ten, but another choice of orbitals often changes a share by 10 to 60% of itself, and typically moves a centre by 0.1 eV, or by 0.3 for an early metal's d and 0.7 for a metal's p."}, "notes": ["Our DFT code projects the states on free atoms' orbitals, made orthogonal by Löwdin's method, and our own script averages over energy, so counts and shares are approximate.", "A shell's centre is the mean energy of the middle 80% of its filled states, over all its element's atoms, and its marks are the means around their 10% and 90% points. Its count includes its share of the bonds, so a formally empty shell has one too.", "What a shell has below the lowest energy that is counted, as in the 2s bands of N, O and F, is left out, so its count can be short.", "Energies are from the valence-band top, and states are counted down to −12 eV. A shell may have gaps between its marks, so its centre is a mean and needn't be a level. Weight in a distant band can pull a mark far out, and the centre too.", "The shares of the highest filled and the lowest empty state are means over any states that are degenerate with them. Those within 0.3 eV can differ, since a flatter band nearby can outweigh that state.", "The rest of the states lies in shells that aren't named, such as most elements' outer s, or in no orbital, as between the atoms.", "The remaining notes are on the crystal's structure and ground state.", "In a crystal of molecules, the gap in r²SCAN+rVV10 was typically 35 to 45% narrower than by G₀W₀ in our tests."], "values": {"filled_shells": {"N 2p": {"electrons_per_atom": 3.5, "centre_eV": -4.15, "lower_mark_eV": -8.2, "upper_mark_eV": -0.5}, "H 1s": {"electrons_per_atom": 0.6, "centre_eV": -5.23, "lower_mark_eV": -9.1, "upper_mark_eV": -1.9}, "Al 3p": {"electrons_per_atom": 0.8, "centre_eV": -4.82, "lower_mark_eV": -8.2, "upper_mark_eV": -1.4}, "C 2p": {"electrons_per_atom": 2.5, "centre_eV": -4.95, "lower_mark_eV": -8.4, "upper_mark_eV": -1.7}, "O 2p": {"electrons_per_atom": 4.9, "centre_eV": -3.16, "lower_mark_eV": -7.5, "upper_mark_eV": -0.6}}, "shares_within_0.3_eV_of_the_valence_band_top_percent": {"O 2p": 69, "C 2p": 13, "N 2p": 10, "H 1s": 3, "Al 3p": 1, "the rest": 5}, "shares_within_0.3_eV_of_the_conduction_band_bottom_percent": {"C 2p": 51, "O 2p": 32, "H 1s": 9, "the rest": 7}, "shares_of_the_highest_filled_state_percent": {"O 2p": 65, "C 2p": 13, "N 2p": 12, "H 1s": 4, "Al 3p": 1, "the rest": 5}, "shares_of_the_lowest_empty_state_percent": {"C 2p": 49, "O 2p": 31, "H 1s": 11, "N 2p": 1, "the rest": 8}}, "structure": {"cell": {"a": 10.904, "b": 9.443, "c": 7.569, "beta": 112.39}, "sites": [["N", "4c", 0.1511, 0.0003, 0.2013], ["H", "4c", 0.0214, 0.0655, 0.335], ["H", "4c", 0.0581, 0.5165, 0.2024], ["H", "4c", 0.1083, 0.8214, 0.8227], ["H", "4c", 0.1102, 0.0724, 0.9232], ["H", "4c", 0.1066, 0.2044, 0.0832], ["H", "4c", 0.1537, 0.5712, 0.6213], ["H", "4c", 0.1842, 0.1279, 0.4498], ["H", "4c", 0.2092, 0.532, 0.2256], ["H", "4c", 0.1919, 0.5902, 0.8658], ["Al", "4c", 0.118, 0.7788, 0.1665], ["C", "4c", 0.0754, 0.0959, 0.0369], ["C", "4c", 0.1257, 0.0371, 0.3746], ["C", "4c", 0.1333, 0.3825, 0.7619], ["C", "4c", 0.149, 0.9092, 0.5044], ["C", "4c", 0.2046, 0.5199, 0.7596], ["O", "4c", 0.0153, 0.3858, 0.7423], ["O", "4c", 0.0631, 0.7886, 0.9038], ["O", "4c", 0.1221, 0.5801, 0.1748], ["O", "4c", 0.1465, 0.7889, 0.4287], ["O", "4c", 0.1649, 0.9259, 0.6756], ["O", "4c", 0.2012, 0.2688, 0.7848]], "relaxed_in": "r²SCAN+rVV10", "starting_structure": "a measured one from the Crystallography Open Database"}, "ground_state": {"method": "r²SCAN+rVV10", "program": "our DFT code", "energy_above_hull_meV_per_atom": 137, "magnetic_order": "none"}, "run_times": {"this_property": ["Our DFT code, r²SCAN+rVV10 single point with density of states (44 atoms, 4×4×4 k-mesh, 8×8×8 k-mesh for the density of states): 88 s on 16 vCPUs (AMD EPYC)."]}}